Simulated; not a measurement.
{"formula": "AgI", "space_group": "P6_3mc", "property": "relaxed structure and ground state", "method": {"name": "HSEsol", "program": "dft", "in_general": "The crystal is relaxed with density functional theory in a plane-wave PAW code, using HSEsol, a hybrid of PBEsol with a quarter of exact exchange at short range, with spin. DFT starts from a learned potential's guess (PET-MAD or PET-OMat) where that lies near the starting structure, and from the starting structure too where the guess goes far. A few collinear magnetic orders are tried wherever a moment survives, and the relaxation keeps the starting symmetry unless such an order lowers it. All this is at 0 K, for perfectly ordered crystals, without zero-point energy, spin–orbit coupling, a Hubbard U or long-range dispersion forces. Here r²SCAN relaxes each crystal first and searches its magnetic orders. HSEsol then relaxes it again on a coarser k-mesh, and its energy is corrected to the usual mesh by the change that r²SCAN shows between the two. In HSE06, where we tested it, that leaves an error of about 2 meV per atom in an insulator, and up to 20 in a metal. Where both functionals give a crystal no moments and a gap of over 0.15 eV, and r²SCAN shows that the coarser mesh displaces its structure, that is corrected in the same way.", "caveats": ["Spin–orbit coupling, which is left out, may narrow this gap. In our tests on 207 iodides, pooled over methods from PBE and r²SCAN to hybrids and G₀W₀, it took 0.2 eV off the gap in the median, and up to 0.5.", "HSEsol keeps HSE06's screening length, which HSE06's authors chose partly by its agreement with 13 solids' measured band gaps, and this crystal may have been among them."]}, "values": {"volume_Å3_per_atom": 34.21, "density_g_per_cm3": 5.7, "formation_energy_eV_per_atom": -0.364, "band_gap_eV": 2.38, "least_direct_gap_eV": 2.38, "magnetic_order": "none"}, "structure": {"cell": {"a": 4.593, "c": 7.489}, "sites": [["Ag", "2b", "1/3", "2/3", 0], ["I", "2b", "1/3", "2/3", 0.3752]], "relaxed_in": "HSEsol", "starting_structure": "a measured one from the Crystallography Open Database", "before_relaxation": {"space_group": "P6_3mc", "cell": {"a": 4.59, "c": 7.52}, "sites": [["Ag", "2b", "1/3", "2/3", 0], ["I", "2b", "1/3", "2/3", 0.37]]}}, "measured": ["Measured at an unlisted temperature: a = 4.590 Å and c = 7.520 Å (Helmholz, The Journal of Chemical Physics, 1935; COD 1011025). Cells that old were often given in kX units, and so may be 0.2% too short. The relaxed volume is 0.3% smaller. In the measured cell, the relaxed fractional coordinates put every atom within 0.02 Å of its measured place."], "notes_on_the_results": {"notes": ["Relaxed AgI: space group P6_3mc, 4 atoms in the primitive cell, 34.21 Å³ per atom, 5.70 g/cm³", "Neighbours: Ag has 4 I at 2.81 Å [AgI₄ tetrahedron]. I has 4 Ag at 2.81 Å.", "Formation energy: −0.364 eV per atom, from fcc Ag (space group Fm-3m) and solid I₂ (space group Cmce).", "Magnetism: no moments.", "r²SCAN had relaxed the crystal to 35.57 Å³ per atom.", "Band gap (HSEsol): 2.38 eV, direct, at Γ. Spin–orbit coupling, which is left out, may narrow this gap. In our tests on 207 iodides, pooled over methods from PBE and r²SCAN to hybrids and G₀W₀, it took 0.2 eV off the gap in the median, and up to 0.5. On this structure r²SCAN's gap is 1.87 eV, and direct."]}, "run_times": {"this_calculation": ["The learned potential PET-MAD, first guess at the structure, which DFT may not use (4 atoms): 11 s on 4 vCPUs (AMD EPYC).", "r²SCAN single point, 3 runs (4 atoms): from 2 s (48 k-points) to 7 s (75 k-points, spin-polarised) on 4 vCPUs (AMD EPYC), summing to 13 s.", "r²SCAN relaxation, 2 runs (4 atoms): 9 s (75 k-points, 5 steps) and 15 s (320 k-points, 4 steps) on 4 vCPUs (AMD EPYC).", "HSEsol relaxation (4 atoms, 48 k-points, 4 steps): 37 s on 16 vCPUs (Intel Xeon).", "r²SCAN single point with band energies, 2 runs (4 atoms, 75 k-points): 2 s (bands at 3 k-points) and 7 s (bands at 60 k-points) on 4 vCPUs (AMD EPYC).", "HSEsol single point (4 atoms, 75 k-points): 10 s on 16 vCPUs (AMD EPYC).", "Together these used 16 vCPU-minutes."]}}